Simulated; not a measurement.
{"material": "amorphous Ge₃₅Te₃₅Se₃₀", "nominal_atomic_percent": {"Ge": 35.0, "Se": 30.0, "Te": 35.0}, "how_its_cells_were_made": "A learned potential (a NEP) cooled 6 melts of about 100 atoms (starting temperature 1200 K) at 0.7 K/ps, under 0.3 GPa, and another, PET-MAD, annealed them. VASP, in r²SCAN+rVV10 without spin, then relaxed each glass's atoms and volume at 0 K. The melts were cooled under a load, which was chosen to bring six trial glasses near their measured densities. So fast a quench leaves more disorder than a real glass has, and the composition may really crystallise or unmix.", "cell": "Number 4 of 6. One cell's values scatter about the glass's.", "atoms_in_the_cell": {"Ge": 35, "Se": 30, "Te": 35}, "structure": {"method": "A learned potential's quench, last relaxed in r²SCAN+rVV10 by our DFT code.", "cubic_cell_side_angstrom": 14.752, "positions_angstrom": {"Ge": [[10.46, 4.52, 4.59], [4.64, 3.66, 10.84], [5.88, 12.04, 7.43], [12.4, 5.87, 6.61], [14.44, 0.51, 5.75], [3.55, 10.03, 12.63], [11.69, 2.48, 7.11], [11.69, 8.14, 14.44], [2.64, 3.29, 14.37], [13.54, 7.43, 10.51], [9.5, 0.42, 0.6], [10.47, 5.34, 12.19], [11.68, 1.57, 12.57], [8.34, 2.27, 3.7], [13.04, 12.97, 3.15], [12.58, 14.67, 9.3], [0.69, 1.22, 2.45], [11.34, 9.77, 11.31], [9.43, 1.51, 11.43], [4.38, 7.05, 11.15], [11.3, 10.31, 2.99], [3.27, 8.1, 4.55], [0.63, 13.46, 2.27], [2.18, 9.65, 1.46], [4.91, 0.0, 10.43], [7.64, 0.47, 12.92], [2.2, 4.0, 10.79], [1.42, 12.14, 14.12], [9.07, 10.43, 6.12], [5.92, 5.31, 3.85], [5.62, 8.28, 1.66], [4.15, 5.49, 6.91], [0.97, 7.09, 8.95], [3.0, 13.7, 6.02], [10.91, 11.63, 8.32]], "Se": [[12.17, 8.28, 2.02], [8.79, 13.39, 13.97], [11.78, 0.86, 0.15], [6.97, 6.34, 1.95], [1.23, 2.0, 4.69], [0.71, 13.1, 5.76], [14.13, 1.37, 8.07], [10.9, 9.47, 7.35], [11.34, 12.22, 1.58], [11.57, 4.6, 8.44], [9.07, 9.88, 3.81], [13.11, 14.6, 11.61], [5.15, 9.32, 3.74], [0.27, 10.17, 0.16], [14.74, 13.89, 14.66], [10.57, 6.78, 5.3], [5.33, 5.58, 9.51], [1.34, 9.17, 3.64], [13.5, 9.87, 10.39], [9.46, 12.7, 6.76], [11.2, 10.3, 13.61], [13.07, 12.61, 8.25], [3.52, 11.81, 7.39], [12.86, 11.03, 4.59], [6.01, 2.05, 9.76], [9.62, 3.9, 2.47], [2.28, 6.12, 11.93], [9.99, 11.57, 10.51], [8.11, 2.18, 14.58], [3.87, 9.18, 10.32]], "Te": [[3.45, 7.61, 0.43], [12.72, 4.06, 12.53], [6.77, 9.63, 7.01], [14.23, 7.62, 6.77], [4.58, 13.5, 3.96], [6.3, 10.99, 12.94], [8.98, 2.99, 6.15], [3.37, 1.25, 7.2], [5.06, 14.67, 13.01], [12.99, 3.92, 4.93], [6.61, 13.91, 5.75], [6.43, 6.98, 12.79], [5.83, 2.72, 3.38], [7.6, 9.05, 11.43], [9.7, 6.46, 14.38], [7.19, 10.18, 0.71], [13.75, 7.08, 13.22], [8.56, 3.95, 11.1], [12.09, 0.31, 4.61], [6.58, 12.85, 9.82], [3.55, 11.81, 0.89], [2.17, 12.16, 11.67], [8.98, 14.56, 3.06], [5.06, 3.96, 13.47], [10.09, 0.69, 8.97], [10.72, 7.3, 10.33], [1.15, 4.98, 0.97], [1.13, 4.47, 8.5], [1.19, 2.28, 12.45], [3.32, 5.56, 3.94], [14.01, 3.02, 1.11], [2.48, 0.2, 9.54], [3.09, 1.39, 1.34], [6.74, 6.13, 6.11], [3.3, 8.14, 7.16]]}}, "density": {"method": "The volume that VASP's r²SCAN+rVV10 gave after the learned potential's quench.", "known_error": "It was about 4% under the measured density in 32 chalcogenide glasses and films.", "g_per_cm3": 4.85}, "thermal_conductivity": {"method": "Calculated by the harmonic theory of Allen and Feldman, in r²SCAN+rVV10 without spin, by our plane-wave PAW DFT code. That relaxed the cell's atoms again at its volume, to 0.003 eV/Å, and found its force constants by perturbation theory, at 300 eV and Γ. They were interpolated to 4×4×4 wavevectors, with the long-ranged forces of the Born charges. A mode's diffusivity sums its couplings to the others by the heat flux, and we gave that sum's delta function a Gaussian's standard deviation of 0.34 meV, which is four spacings of the lower half of the modes. The modes have Bose–Einstein statistics, and the structure is frozen at every temperature. Anharmonicity, the long free paths of sound waves, any electrons' heat and a film's interfaces are left out.", "known_error": "It usually reads low, and it failed its check on changes. For about 35 chalcogenide glasses and films at room temperature, it gave a median of about 0.75 of the measured value, and 0.6 to 1.15 for eight in ten. Most bulk selenides read about 0.7, as did Ge₂Sb₂Te₅, the best-measured film, while one laboratory's films and two Te-rich glasses mostly read high. It followed the changes among bulk Ge–Ga–Se glasses, but among like tellurides it did worse than assuming none. Other temperatures are unchecked, and many such glasses soften or crystallise below 600 K.", "at_300_k_w_per_m_k": 0.131, "along_x_y_and_z_at_300_k_w_per_m_k": [0.12, 0.125, 0.148], "by_temperature_w_per_m_k": {"100 K": 0.12, "150 K": 0.126, "200 K": 0.129, "250 K": 0.13, "300 K": 0.131, "400 K": 0.132, "500 K": 0.132, "600 K": 0.133}}, "dielectric_response": {"method": "Perturbation theory in r²SCAN+rVV10 by our DFT code, on one shifted k-point, with the ions' part from the harmonic modes at Γ. One soft mode can dominate that part in a cell.", "known_error": "These weren't checked against measurements, and defect levels in a quenched cell's gap can inflate them. In 99 chalcogenide cells the electronic constant was a median 6% above that of a method in VASP, and the static one 9%. In this cell, the program warned that the k-points may be too few for this response.", "electronic_dielectric_constant": 10.2, "static_dielectric_constant": 15.8, "mean_born_charges_e": {"Ge": 2.19, "Se": -1.63, "Te": -0.79}}, "run_times": ["r²SCAN+rVV10 relaxation, perturbation theory with a field and Allen–Feldman sums in our DFT code (100 atoms): 1,178 s on 16 vCPUs (AMD EPYC)."]}